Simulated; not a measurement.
{"formula": "OsS2", "space_group": "Pa-3", "property": "relaxed structure and ground state", "method": {"name": "LDA", "program": "dft", "in_general": "The crystal is relaxed with density functional theory in a plane-wave PAW code, using LDA, the local density approximation, with spin. DFT starts from a learned potential's guess (PET-MAD or PET-OMat) where that lies near the starting structure, and from the starting structure too where the guess goes far. A few collinear magnetic orders are tried wherever a moment survives, and the relaxation keeps the starting symmetry unless such an order lowers it. All this is at 0 K, for perfectly ordered crystals, without zero-point energy, spin–orbit coupling, a Hubbard U or long-range dispersion forces.", "caveats": ["Its PAW files were made for PBE, and in tests two programs' LDA formation energies typically differed by 0.01 eV per atom, and by 0.02 in oxides."]}, "structure": {"cell": {"a": 5.574}, "sites": [["Os", "4a", 0, 0, 0], ["S", "8c", 0.3841, 0.3841, 0.3841]], "relaxed_in": "LDA", "starting_structure": "a measured one from the Crystallography Open Database", "before_relaxation": {"space_group": "Pa-3", "cell": {"a": 5.619}, "sites": [["Os", "4a", 0, 0, 0], ["S", "8c", 0.3862, 0.3862, 0.3862]]}}, "values": {"volume_Å3_per_atom": 14.43, "density_g_per_cm3": 9.76, "formation_energy_eV_per_atom": -0.588, "band_gap_eV": 0.0, "magnetic_order": "none"}, "measured": ["Measured at an unlisted temperature: a = 5.619 Å (Stingl et al., Zeitschrift für Kristallographie, 1992; COD 9008419). The relaxed volume is 2.4% smaller. In the measured cell, the relaxed fractional coordinates put every atom within 0.02 Å of its measured place."], "notes_on_the_results": {"notes": ["Relaxed OsS₂: space group Pa-3, 12 atoms in the primitive cell, 14.43 Å³ per atom, 9.76 g/cm³", "Neighbours: Os has 6 S at 2.33 Å [OsS₆ octahedron, angles 86 to 94°]. S has 1 S at 2.24 Å and 3 Os at 2.33 Å. The shortest Os–Os distance is 3.94 Å.", "Formation energy: −0.588 eV per atom, from hcp Os (space group P6_3/mmc) and orthorhombic S₈ (space group Fddd).", "Magnetism: no moments. No lower state came from starting with parallel spins.", "Band gap (LDA): none, as the valence and conduction bands overlap, by at least 0.15 eV. The density of states at the Fermi level, averaged over about 0.1 eV, is 0.03 per eV per atom."]}, "run_times": {"this_calculation": ["LDA single point, 5 runs (12 atoms): from 3 s (250 k-points, light settings) to 21 s (250 k-points, spin-polarised, light settings) on 4 vCPUs (Intel Xeon), summing to 54 s.", "LDA relaxation (12 atoms, 250 k-points, 5 steps): 21 s on 4 vCPUs (Intel Xeon).", "LDA single point with band energies, 2 runs (12 atoms, 250 k-points): 4 s (bands at 9 k-points) and 21 s (bands at 98 k-points) on 4 vCPUs (Intel Xeon).", "LDA single point with band energies (12 atoms, 250 k-points, bands at 249 k-points): 6 s on 16 vCPUs (AMD EPYC).", "Together these used 8.3 vCPU-minutes."]}}